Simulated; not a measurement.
{"formula": "NaMnO2", "space_group": "Pmmn", "property": "relaxed structure and formation energy", "method": {"name": "r²SCAN+U (U = 1.7 eV on Mn)", "program": "dft", "known_error": "On oxides and halides with a U in our tests, it missed measured formation enthalpies by 0.03 eV per atom and volumes by 1% on average. Its competing phases and elements may have used any of our builds. Put on one zero, their energies agreed within 0.13 meV per atom in nine of ten, but about one magnetic run in fifty ended in another state."}, "notes": ["A learned potential took the relaxation's first steps, and DFT finished it. No distortion of lower symmetry was looked for, except any that an order of spins or orbitals brings, so the crystal may be unstable against one.", "The hull is built from a list of measured and predicted phases of these elements, in the same method. Most of those were relaxed by a learned potential and then loosely by DFT, which in a few left the potential's cell as it was.", "The energies of the metals with a U, and of O₂, F₂ and Cl₂, each have a shift that is fitted to measured formation enthalpies.", "A label such as O1 counts that element's sites, in the structure's order.", "The formation energy is relative to bcc Na, Mn's fitted energy and O₂'s fitted energy.", "Its gap is called direct or indirect in the zone of the magnetic cell, which is twice as large as the crystal's primitive cell and folds its bands.", "In our tests on oxides, the gap in r²SCAN with a U missed measured ones by 0.5 eV on average, and was about as often too wide as too narrow.", "r²SCAN+U can choose the wrong magnetic order, or give one to a crystal that really has none."], "caution": "Some of these results are doubtful; see the notes after them.", "structure": {"origin_choice": 2, "cell": {"a": 2.865, "b": 4.772, "c": 6.306}, "sites": [["Na", "2a", 0.25, 0.25, 0.122], ["Mn", "2a", 0.25, 0.25, 0.6238], ["O", "2b", 0.25, 0.75, 0.1727], ["O", "2b", 0.25, 0.75, 0.5839]], "relaxed_in": "r²SCAN+U (U = 1.7 eV on Mn)", "before_relaxation": {"source": "a measured one from the Crystallography Open Database", "space_group": "Pmmn", "origin_choice": 2, "cell": {"a": 2.859, "b": 4.785, "c": 6.338}, "sites": [["Na", "2a", 0.25, 0.25, 0.133], ["Mn", "2a", 0.25, 0.25, 0.6265], ["O", "2b", 0.25, 0.75, 0.172], ["O", "2b", 0.25, 0.75, 0.582]]}}, "values": {"formation_energy_eV_per_atom": -2.051, "energy_above_hull_meV_per_atom": 0, "band_gap_eV": 2.02, "gap_is_direct": false, "least_direct_gap_eV": 2.1, "density_g_per_cm3": 4.23, "volume_Å3_per_atom": 10.78, "magnetic_order": "antiferromagnetic", "kind_of_order_is_decided_in_this_method": true, "net_moment_μB_per_formula_unit": 0.0, "dimensions_of_bonding": 3, "is_polar": false, "nearest_neighbours_Å": {"Mn–O": 1.92, "Na–O": 2.34}, "neighbours": {"Na": "6 O (2 at 2.34, 2 at 2.35 and 2 at 2.41 Å) [NaO₆ octahedron, angles 75 to 105°]", "Mn": "6 O (2 at 1.92, 2 at 1.94 and 2 at 2.40 Å) [MnO₆ octahedron, uneven bonds, angles 84 to 96°]", "O1": "2 Mn at 1.92 Å (96° apart) and 4 Na (2 at 2.35 and 2 at 2.41 Å)", "O2": "4 Mn (2 at 1.94 and 2 at 2.40 Å, the nearest two 95° apart) and 2 Na at 2.34 Å"}, "shortest_distances_of_other_pairs_Å": {"Na–Na": 2.87, "Mn–Mn": 2.87, "Na–Mn": 3.14}, "lowest_mixture_of_other_formulas": [{"formula": "Na7Mn5O12", "space_group": "C2/m", "share_of_atoms": 0.545, "formation_energy_eV_per_atom": -1.97, "structure_is_by_analogy": true}, {"formula": "Na2Mn3O5", "space_group": "P-1", "share_of_atoms": 0.455, "formation_energy_eV_per_atom": -2.005, "structure_is_by_analogy": true}], "energy_above_that_mixture_meV_per_atom": -65}, "measured": ["Measured at an unlisted temperature: a = 2.859 Å, b = 4.785 Å and c = 6.338 Å (Hoppe et al., Zeitschrift für anorganische und allgemeine Chemie 417, 1, 1975; COD 1527537). The relaxed volume is 0.6% smaller. In the measured cell, the relaxed fractional coordinates put every atom within 0.07 Å of its measured place.", "The measured magnetic order is antiferromagnetic, in a spatially modulated proper screw, at 5 K, by neutron diffraction, on a powder (Orlandi et al., arXiv:1807.10995, 2018).", "A real order can be non-collinear, or repeat over a longer distance than any of the few arrangements that are calculated.", "Measured: density 4.2 g/cm³ (β).", "Measured: volume 10.84 Å³/atom (diffraction)."], "notes_on_the_results": {"notes": ["Through its 6 O, Na shares edges with 6 Na and 6 Mn, and corners with 2 Na (Na–O–Na 165°) and 4 Mn. Through its 6 O, Mn shares edges with 6 Na and 6 Mn, and corners with 4 Na and 2 Mn (Mn–O–Mn 168°).", "Another structure of this formula, a measured one (COD 1527918) in space group C2/m, lies 3 meV per atom above the crystal, which counts as a tie, and has nearly the same volume.", "The relaxed crystal is itself among the listed phases, one from the Materials Project, and the Materials Project or the COD lists a sample in its space group.", "Occupations of the d shells' natural orbitals, out of 1 for each spin, with U = 1.7 eV on Mn: Mn, majority 1.00 × 3, 0.98, 0.47 and minority 0.26, 0.13, 0.09, 0.08 × 2.", "The electrons with a U may settle in several states, and this is the lowest that a search found in this cell."]}, "run_times": {"relaxation_and_ground_state": ["r²SCAN+U single point, 19 runs (spin-polarised): from 4 s (16 atoms, 32 k-points, light settings) to 17 s (8 atoms, 432 k-points) on 4 vCPUs, summing to 2.6 min.", "r²SCAN+U single point (32 atoms, 24 k-points, spin-polarised, light settings): 8 s on 16 vCPUs (AMD EPYC).", "r²SCAN+U search for the lowest filling of the orbitals, 2 runs (spin-polarised, light settings): 3 s (8 atoms, 45 k-points) and 7 s (16 atoms, 20 k-points) on 4 vCPUs (AMD EPYC).", "r²SCAN+U relaxation (8 atoms, 96 k-points, spin-polarised, 6 steps): 9 s on 4 vCPUs (Intel Xeon 6975P-C).", "r²SCAN+U relaxation (16 atoms, 63 k-points, spin-polarised, 6 steps): 7 s on 16 vCPUs (AMD EPYC).", "r²SCAN+U single point with band energies, 2 runs (16 atoms, 216 k-points, spin-polarised): 9 s (bands at 45 k-points) and 22 s (bands at 130 k-points) on 16 vCPUs.", "Together these used 24 vCPU-minutes."]}}